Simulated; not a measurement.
{"formula": "SiO2", "space_group": "I-42d", "property": "surface energy and band edges", "of": {"face": "(1 0 1)", "termination": "half a plane of O, with Si at 1.54 Å beneath it as cut"}, "method": {"name": "r²SCAN on a slab", "program": "dft"}, "notes": ["The cut leaves half of one plane on each side, and a face that ends in a whole plane can have very different values.", "The cut breaks 4.6 Si–O (1.61 Å) bonds per nm², for the two new faces together.", "The slab is bare and stoichiometric. A learned potential (PET-OMat) chose its cut and starting positions, from which r²SCAN relaxed it.", "The remaining notes are on the crystal's structure and ground state.", "A real form can lie above another if it is made at high pressure or temperature. DFT can also misrank two forms, as r²SCAN puts rutile above anatase, and hcp Co above bcc.", "The gap in r²SCAN is typically 20 to 30% too narrow, by our tests."], "caution": "Some of these results are doubtful; see the notes after them.", "structure": {"cell": {"a": 4.951, "c": 7.315}, "sites": [["Si", "4a", 0, 0, 0], ["O", "8d", 0.0972, 0.25, 0.125]], "relaxed_in": "r²SCAN", "starting_structure": "a calculated one from the Materials Project", "slab": {"atoms": 48, "thickness_A": 16.4, "surface_cell": {"a": 4.95, "b": 8.83, "gamma": 90.0}}}, "values": {"surface_energy_J_per_m2": null, "ionisation_energy_eV": null, "electron_affinity_eV": null}, "ground_state": {"method": "r²SCAN", "program": "dft", "energy_above_hull_meV_per_atom": 6, "magnetic_order": "none"}, "notes_on_the_results": {"notes": ["More than 3.5 Å below the face, neighbouring atoms move 0.8 Å against each other as the slab relaxes, so it may no longer be a piece of this crystal. So its figures are unreliable, and none is given as a value.", "The remaining notes are on the crystal's structure and ground state.", "The crystal lies 6 meV per atom above another structure of this formula, a measured one (COD 9005017) in space group P3_221."], "on_the_method": {"known_error": "None applies, since it gives no value."}}, "run_times": {"this_property": ["The learned potential PET-OMat, first guess at the structure, which DFT may not use (6 atoms): 8 s on 4 vCPUs (AMD EPYC).", "The learned potential PET-OMat, screening and relaxations of candidate slabs, 3 runs (at most 128 atoms): from 75 s (1 face) to 10 min (13 faces) on 16 vCPUs, summing to 13 min.", "r²SCAN relaxation in a fixed cell, 5 runs (cell with vacuum): from 17 s (24 atoms, 16 k-points, 7 steps) to 1.7 min (48 atoms, 8 k-points, 31 steps) on 16 vCPUs (AMD EPYC), summing to 4.5 min.", "r²SCAN single point, 4 runs (cell with vacuum): from 14 s (36 atoms, 16 k-points) to 30 s (96 atoms, 9 k-points) on 16 vCPUs (AMD EPYC), summing to 82 s.", "r²SCAN single point, 5 runs: from 4 s (6 atoms, 112 k-points) to 16 s (24 atoms, 16 k-points, cell with vacuum) on 4 vCPUs (AMD EPYC), summing to 51 s.", "r²SCAN single point with band energies, 2 runs (cell with vacuum): 33 s (36 atoms, 16 k-points, bands at 38 k-points) and 73 s (96 atoms, 9 k-points, bands at 14 k-points) on 16 vCPUs (AMD EPYC).", "r²SCAN single point with band energies (6 atoms, 75 k-points, bands at 1 k-point): 4 s on 4 vCPUs (AMD EPYC).", "HSE06 single point (6 atoms, 75 k-points): 5 s on 16 vCPUs (AMD EPYC).", "HSE06 single point (24 atoms, 9 k-points, cell with vacuum): 67 s on 16 vCPUs (AMD EPYC).", "Together these used 5.8 vCPU-hours.", "These runs were for 3 cuts of its faces together."]}}